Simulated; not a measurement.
{"formula": "BaSi7P10", "space_group": "P1", "property": "Raman spectrum", "method": {"name": "harmonic modes at Γ, from force constants, Born charges and Raman tensors by perturbation theory in r²SCAN, with Placzek's formula for a powder's areas at 532 nm and 300 K, off resonance", "program": "The DFT code, with our own scripts for the modes, their symmetries and their areas", "known_error": "In our tests on 40 insulators, half of 110 measured Raman lines were met within 1.4%, and nine in ten within 7%; the line of largest area was the one that is measured strongest in 8 of 10 crystals (whose spectra we took from memory), and no efficiency was set against a measured one."}, "notes": ["Strongest means of largest area. Widths aren't calculated, and a narrow line may stand taller.", "Only a few kinds of bond are examined in naming a mode's motion, so it may also stretch others.", "Stability away from Γ wasn't calculated."], "caution": "Some of these results are doubtful; see the notes after them.", "values": {"lines_allowed_by_symmetry": 51, "strongest_line_cm-1": 291, "strongest_line_percent_of_area": 18, "strongest_line_efficiency_1e-9_per_cm_per_sr": 3300, "total_efficiency_1e-9_per_cm_per_sr": 18000, "lines": [{"frequency_cm-1": 64, "symmetry": "A", "area_percent_of_strongest": 8, "kinetic_energy_and_motion": "Ba 75%"}, {"frequency_cm-1": 69, "symmetry": "A", "area_percent_of_strongest": 9, "kinetic_energy_and_motion": "Ba 76%"}, {"frequency_cm-1": 73, "symmetry": "A", "area_percent_of_strongest": 6, "kinetic_energy_and_motion": "Ba 76%"}, {"frequency_cm-1": 122, "symmetry": "A", "area_percent_of_strongest": 6, "kinetic_energy_and_motion": "P 72%, Si 27%"}, {"frequency_cm-1": 132, "symmetry": "A", "area_percent_of_strongest": 15, "kinetic_energy_and_motion": "P 64%, Si 35%"}, {"frequency_cm-1": 139, "symmetry": "A", "area_percent_of_strongest": 10, "kinetic_energy_and_motion": "P 62%, Si 38%"}, {"frequency_cm-1": 146, "symmetry": "A", "area_percent_of_strongest": 2, "kinetic_energy_and_motion": "P 63%, Si 37%"}, {"frequency_cm-1": 149, "symmetry": "A", "area_percent_of_strongest": 46, "kinetic_energy_and_motion": "P 75%, Si 22%"}, {"frequency_cm-1": 158, "symmetry": "A", "area_percent_of_strongest": 13, "kinetic_energy_and_motion": "P 64%, Si 36%"}, {"frequency_cm-1": 161, "symmetry": "A", "area_percent_of_strongest": 11, "kinetic_energy_and_motion": "P 69%, Si 30%"}, {"frequency_cm-1": 170, "symmetry": "A", "area_percent_of_strongest": 18, "kinetic_energy_and_motion": "P 67%, Si 33%"}, {"frequency_cm-1": 178, "symmetry": "A", "area_percent_of_strongest": 7, "kinetic_energy_and_motion": "P 69%, Si 30%"}, {"frequency_cm-1": 179, "symmetry": "A", "area_percent_of_strongest": 4, "kinetic_energy_and_motion": "P 65%, Si 35%"}, {"frequency_cm-1": 190, "symmetry": "A", "area_percent_of_strongest": 8, "kinetic_energy_and_motion": "P 68%, Si 31%"}, {"frequency_cm-1": 196, "symmetry": "A", "area_percent_of_strongest": 5, "kinetic_energy_and_motion": "P 58%, Si 42%"}, {"frequency_cm-1": 199, "symmetry": "A", "area_percent_of_strongest": 8, "kinetic_energy_and_motion": "P 58%, Si 42%"}, {"frequency_cm-1": 207, "symmetry": "A", "area_percent_of_strongest": 5, "kinetic_energy_and_motion": "P 60%, Si 40%"}, {"frequency_cm-1": 209, "symmetry": "A", "area_percent_of_strongest": 6, "kinetic_energy_and_motion": "P 63%, Si 36%"}, {"frequency_cm-1": 220, "symmetry": "A", "area_percent_of_strongest": 8, "kinetic_energy_and_motion": "P 63%, Si 36%"}, {"frequency_cm-1": 223, "symmetry": "A", "area_percent_of_strongest": 20, "kinetic_energy_and_motion": "P 70%, Si 30%"}, {"frequency_cm-1": 234, "symmetry": "A", "area_percent_of_strongest": 36, "kinetic_energy_and_motion": "P 70%, Si 30%"}, {"frequency_cm-1": 246, "symmetry": "A", "area_percent_of_strongest": 5, "kinetic_energy_and_motion": "P 67%, Si 33%"}, {"frequency_cm-1": 252, "symmetry": "A", "area_percent_of_strongest": 10, "kinetic_energy_and_motion": "P 67%, Si 33%"}, {"frequency_cm-1": 291, "symmetry": "A", "area_percent_of_strongest": 100, "kinetic_energy_and_motion": "P 88%"}, {"frequency_cm-1": 315, "symmetry": "A", "area_percent_of_strongest": 4, "kinetic_energy_and_motion": "P 80%, Si 20%"}, {"frequency_cm-1": 320, "symmetry": "A", "area_percent_of_strongest": 5, "kinetic_energy_and_motion": "P 82%, Si 18%"}, {"frequency_cm-1": 337, "symmetry": "A", "area_percent_of_strongest": 8, "kinetic_energy_and_motion": "P 88%"}, {"frequency_cm-1": 340, "symmetry": "A", "area_percent_of_strongest": 13, "kinetic_energy_and_motion": "P 87%"}, {"frequency_cm-1": 352, "symmetry": "A", "area_percent_of_strongest": 3, "kinetic_energy_and_motion": "P 91%"}, {"frequency_cm-1": 356, "symmetry": "A", "area_percent_of_strongest": 5, "kinetic_energy_and_motion": "P 90%"}, {"frequency_cm-1": 412, "symmetry": "A", "area_percent_of_strongest": 4, "kinetic_energy_and_motion": "Si 68%, P 32%; stretches Si–P"}, {"frequency_cm-1": 420, "symmetry": "A", "area_percent_of_strongest": 2, "kinetic_energy_and_motion": "Si 75%, P 25%; stretches Si–P"}, {"frequency_cm-1": 428, "symmetry": "A", "area_percent_of_strongest": 2, "kinetic_energy_and_motion": "Si 56%, P 44%; stretches Si–P"}, {"frequency_cm-1": 434, "symmetry": "A", "area_percent_of_strongest": 3, "kinetic_energy_and_motion": "P 50%, Si 50%; stretches Si–P"}, {"frequency_cm-1": 437, "symmetry": "A", "area_percent_of_strongest": "<1", "kinetic_energy_and_motion": "Si 57%, P 43%; stretches Si–P"}, {"frequency_cm-1": 441, "symmetry": "A", "area_percent_of_strongest": 2, "kinetic_energy_and_motion": "Si 54%, P 46%; stretches Si–P"}, {"frequency_cm-1": 451, "symmetry": "A", "area_percent_of_strongest": 10, "kinetic_energy_and_motion": "Si 52%, P 48%; stretches Si–P"}, {"frequency_cm-1": 454, "symmetry": "A", "area_percent_of_strongest": 2, "kinetic_energy_and_motion": "P 50%, Si 50%; stretches Si–P"}, {"frequency_cm-1": 458, "symmetry": "A", "area_percent_of_strongest": 1, "kinetic_energy_and_motion": "P 51%, Si 49%; stretches Si–P"}, {"frequency_cm-1": 463, "symmetry": "A", "area_percent_of_strongest": 3, "kinetic_energy_and_motion": "Si 54%, P 46%; stretches Si–P"}, {"frequency_cm-1": 469, "symmetry": "A", "area_percent_of_strongest": 4, "kinetic_energy_and_motion": "Si 56%, P 44%; stretches Si–P"}, {"frequency_cm-1": 470, "symmetry": "A", "area_percent_of_strongest": 2, "kinetic_energy_and_motion": "Si 55%, P 45%; stretches Si–P"}, {"frequency_cm-1": 477, "symmetry": "A", "area_percent_of_strongest": 3, "kinetic_energy_and_motion": "Si 54%, P 46%; stretches Si–P"}, {"frequency_cm-1": 484, "symmetry": "A", "area_percent_of_strongest": 6, "kinetic_energy_and_motion": "Si 54%, P 46%; stretches Si–P"}, {"frequency_cm-1": 487, "symmetry": "A", "area_percent_of_strongest": 15, "kinetic_energy_and_motion": "Si 60%, P 40%; stretches Si–P"}, {"frequency_cm-1": 493, "symmetry": "A", "area_percent_of_strongest": 4, "kinetic_energy_and_motion": "Si 57%, P 43%; stretches Si–P"}, {"frequency_cm-1": 503, "symmetry": "A", "area_percent_of_strongest": 6, "kinetic_energy_and_motion": "Si 59%, P 41%; stretches Si–P"}, {"frequency_cm-1": 505, "symmetry": "A", "area_percent_of_strongest": 3, "kinetic_energy_and_motion": "Si 60%, P 40%; stretches Si–P"}, {"frequency_cm-1": 513, "symmetry": "A", "area_percent_of_strongest": 18, "kinetic_energy_and_motion": "Si 61%, P 39%; stretches Si–P"}, {"frequency_cm-1": 515, "symmetry": "A", "area_percent_of_strongest": 26, "kinetic_energy_and_motion": "Si 62%, P 38%; stretches Si–P"}, {"frequency_cm-1": 521, "symmetry": "A", "area_percent_of_strongest": 23, "kinetic_energy_and_motion": "Si 64%, P 36%; stretches Si–P"}], "optical_modes_by_where_symmetry_allows_them": {"Raman and infrared": "51A"}, "mean_electronic_permittivity": 10.01}, "structure": {"cell": {"a": 6.218, "b": 8.157, "c": 8.203, "alpha": 106.8, "beta": 98.75, "gamma": 105.32}, "sites": [["Ba", "1a", -0.002, 0.0011, 0.0004], ["Si", "1a", 0.0407, 0.825, 0.4482], ["Si", "1a", 0.2354, 0.586, 0.0878], ["Si", "1a", 0.4145, 0.2986, 0.7394], ["Si", "1a", 0.4861, 0.6427, 0.5236], ["Si", "1a", 0.5692, 0.0114, 0.3634], ["Si", "1a", 0.6651, 0.3833, 0.1722], ["Si", "1a", 0.9463, 0.4645, 0.6196], ["P", "1a", 0.1008, 0.3566, 0.8182], ["P", "1a", 0.2087, 0.7265, 0.6459], ["P", "1a", 0.2784, 0.092, 0.4575], ["P", "1a", 0.3527, 0.4327, 0.2535], ["P", "1a", 0.4493, 0.8453, 0.0837], ["P", "1a", 0.5436, 0.1678, 0.9136], ["P", "1a", 0.6659, 0.554, 0.7262], ["P", "1a", 0.7554, 0.9069, 0.5576], ["P", "1a", 0.8352, 0.255, 0.3486], ["P", "1a", 0.9178, 0.6393, 0.1659]], "relaxed_in": "r²SCAN", "starting_structure": "a calculated one from the Open Quantum Materials Database"}, "ground_state": {"method": "r²SCAN", "program": "dft", "energy_above_hull_meV_per_atom": 0, "magnetic_order": "none"}, "notes_on_the_results": {"notes": ["In the vibration at 291 cm⁻¹, with the largest move of an atom taken as 0.1 Å, the first-order changes of length include 0.00 to +0.07 Å for Si–P (2.19 to 2.31 Å long, and changing most at 2.28) and −0.08 to 0.00 Å for Ba–P (3.43 to 3.76 Å long, and changing most at 3.44).", "With a least direct gap of only 1.12 eV in r²SCAN, the Raman strengths are rough, and in our test a gap of 1.2 eV gave ZnO the wrong strongest line. They grow fast as a gap narrows, so any error in the gap shows in them, and a laser of 2.33 eV that is near the real gap, or above it, gives other strengths, by resonance.", "Polar modes are given at their transverse frequencies, with only the Raman area that is scattered within about 15 cm⁻¹ of those. Their longitudinal and oblique waves scatter at other frequencies, up to 535 cm⁻¹, and are left out of the lines, the total and the shares.", "The remaining notes are on the crystal's structure and ground state.", "At its size, the gap in r²SCAN is typically 20 to 40% too narrow, by our tests, and can be under half the real one."]}, "run_times": {"this_property": ["r²SCAN DFPT Γ-point phonons, permittivity and Born charges with their ground state (18 atoms, 80 k-points, further k-points of its own for the field's response): 3.5 min on 16 vCPUs (AMD EPYC).", "r²SCAN DFPT Raman tensors and χ⁽²⁾ with their ground state (18 atoms, 36 k-points, 175-point k-mesh for the density and further k-points of its own for the field's response): 19 min on 16 vCPUs (AMD EPYC).", "Together these used 6.0 vCPU-hours."]}}